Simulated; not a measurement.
{"formula": "TiSnF6", "space_group": "C2/m", "property": "Mössbauer parameters", "of": {"nucleus": "119Sn"}, "method": {"name": "r²SCAN", "program": "dft", "known_error": "In our tests its isomer shifts missed 27 measured ones by 0.12 mm/s on average, and its splittings were typically a quarter off, and too large for tin(II)."}, "notes": ["The parameters are for atoms at rest. Velocities are for the γ ray of 23.87 keV. The splitting has the sign of eQVzz, for the excited level's tabulated quadrupole moment Q of −132 mb (Stone, IAEA, INDC(NDS)-0833, 2021).", "The isomer shift is against CaSnO₃ or SnO₂, from the density at the nucleus by a straight line that is fitted to the measured shifts of 27 sites. How well it ranks similar crystals hasn't been tested.", "Spin–orbit coupling is left out, which can move the gradients at and beside Sn. In our tests it moved some heavy elements' by next to nothing, and Bi's in Bi₂Se₃ by over half.", "The remaining notes are on the crystal's structure and ground state.", "The gap of a halide in r²SCAN is typically 25 to 35% too narrow, by our tests."], "caution": "The crystal's structure or ground state is in some doubt; see the notes after the results.", "structure": {"cell": {"a": 9.772, "b": 6.036, "c": 5.734, "beta": 124.14}, "sites": [["Ti", "2a", 0, 0, 0], ["Sn", "2d", 0, 0.5, 0.5], ["F", "4i", 0.2185, 0, 0.0991], ["F", "8j", 0.056, 0.2195, 0.2712]], "relaxed_in": "r²SCAN", "starting_structure": "a calculated one from the Alexandria database"}, "values": {"sites": {"Sn": {"isomer_shift_mm_per_s": 4.64, "quadrupole_splitting_mm_per_s": -0.08, "Vzz_1e21_V_per_m2": 0.95, "asymmetry": 0.36, "Vzz_axis": "along a"}}}, "ground_state": {"method": "r²SCAN", "program": "dft", "energy_above_hull_meV_per_atom": 45, "magnetic_order": "none"}, "notes_on_the_results": {"notes": ["By Löwdin's projections, Sn's valence shell holds 1.93 s and 0.79 p electrons, of which the p orbital along the axis of Vzz holds 0.26 electrons, and the two across it 0.26 each on average. These counts move charge from anions to cations, so they compare only between sites with like neighbours, and to about 0.03 electron. In our tests an imbalance of under 0.2 electron followed the gradient poorly. In a few test crystals an s electron was worth about +3.6 mm/s of shift, and a p electron −0.4.", "The remaining notes are on the crystal's structure and ground state.", "The crystal's relaxation moved far from the starting structure.", "The crystal lies 45 meV per atom above another structure of this formula, one from our own calculations in space group P-1."]}, "run_times": {"this_property": ["r²SCAN single point with electric field gradients (8 atoms, 288 k-points): 21 s on 4 vCPUs (Intel Xeon).", "r²SCAN single point (8 atoms, 288 k-points): 25 s on 4 vCPUs (Intel Xeon).", "Together these used 3.1 vCPU-minutes."]}}